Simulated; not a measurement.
{"formula": "Mg8RuIr2", "space_group": "Immm", "property": "Bader charges", "method": {"name": "r²SCAN, with Bader's analysis of the density", "program": "our DFT code", "known_error": "In our tests on over 100 crystals, our DFT code's and VASP's mean charges of an element differed by 0.01 e in the median, and by about 0.3 e at most, in perchlorates, where our DFT code's match a calculation with all the electrons."}, "notes": ["Sites are numbered by element in the order of the structure's list, and are given only where an element's atoms differ by 0.05 e or more.", "A Bader charge is not an oxidation state: in a salt it's usually smaller, and in an alloy it also counts how the atoms share the space.", "Our own script averages the atoms' charges, and gives any maximum of the density on a bond between two like atoms of a non-metal or metalloid to those atoms.", "Electrons between the atoms, as in an electride, count as an atom's unless the density has a maximum there.", "The values leave out spin–orbit coupling."], "values": {"mean_charges_e": {"Mg": 1.49, "Ru": -4.14, "Ir": -3.91}, "charges_of_unlike_sites_e": {"Mg1": 1.46, "Mg2": 1.51, "Mg3": 1.51}, "mean_basin_volumes_Å3": {"Mg": 6.5, "Ru": 48.5, "Ir": 45.6}}, "structure": {"cell": {"a": 4.32, "b": 7.241, "c": 12.265}, "sites": [["Mg", "4g", 0, 0.3119, 0], ["Mg", "4i", 0, 0, 0.144], ["Mg", "8l", 0, 0.2152, 0.3443], ["Ru", "2b", 0, 0.5, 0.5], ["Ir", "4j", 0.5, 0, 0.2997]], "relaxed_in": "r²SCAN", "starting_structure": "a calculated one from the Alexandria database"}, "ground_state": {"method": "r²SCAN", "program": "our DFT code", "energy_above_hull_meV_per_atom": 71, "magnetic_order": "none"}, "run_times": {"this_property": ["Our DFT code, r²SCAN single point with Bader charges (11 atoms, 480 k-points): 30 s on 4 vCPUs (AMD EPYC)."]}}